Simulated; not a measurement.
{"formula": "HgVSbCl6", "space_group": "P312", "property": "magnetic ordering temperature, exchange couplings and magnons", "method": {"name": "r²SCAN+U+rVV10 (U = 1 eV on V) fit to collinear orders' energies, with a classical Monte Carlo", "program": "The DFT code and UppASD 6.0.2", "known_error": "On oxides and fluorides with a U it was mostly too low, and came within a quarter of the measured ordering temperature for 7 of 9 in our first test but only 1 of 11 in a second, where it gave 0.1 to 2 times the measured one, and it was far too high for a ferromagnetic iodide."}, "notes": ["These values belong to the calculated collinear order, which may well not be the real one, and another order would have others.", "The couplings are from the energies of collinear orders, with the relaxed crystal held. 10 runs were made, in cells of up to 36 atoms. The k-meshes have 18 to 48 points.", "The model leaves out anisotropy, which can hold a collinear order against a small gain.", "The Curie–Weiss temperature is much rougher than an ordering temperature, and can have the wrong sign where couplings compete.", "A coupling's neighbours are the number of such pairs that an atom of its first site has, on average.", "With the same couplings, quantum spins S would have mean-field and Curie–Weiss temperatures (S + 1)/S times as large as these classical ones.", "With a U the couplings and magnons may still be too strong. Classical spins order too low, which can hide that in the temperature.", "The values leave out spin–orbit coupling.", "The remaining notes are on the crystal's structure and ground state.", "In our tests on five chlorides and bromides, the gap in r²SCAN with a U was up to 1.5 eV too narrow.", "r²SCAN+U+rVV10 can choose the wrong magnetic order, or give one to a crystal that really has none."], "caution": "Some of these results are doubtful; see the notes after them.", "values": {"curie_temperature_K": null, "mean_field_temperature_K": null, "curie_weiss_temperature_K": 26, "model_keeps_the_order": false, "magnon_bandwidth_meV": null, "mean_spins_with_what_they_induce_μB": {"V": 2.0}, "chief_couplings": [{"pair": "V–V", "distance_Å": 6.47, "neighbours": 6, "J_meV": 1.15}, {"pair": "V–V", "distance_Å": 8.28, "neighbours": 2, "J_meV": -0.05}]}, "structure": {"cell": {"a": 6.466, "c": 8.277}, "sites": [["Hg", "1a", 0, 0, 0], ["V", "1d", "1/3", "2/3", 0.5], ["Sb", "1f", "2/3", "1/3", 0.5], ["Cl", "6l", 0.0295, 0.3678, 0.6696]], "relaxed_in": "r²SCAN+U+rVV10 (U = 1 eV on V)", "starting_structure": "a calculated one from the Alexandria database"}, "ground_state": {"method": "r²SCAN+U+rVV10", "program": "dft", "energy_above_hull_meV_per_atom": 150, "magnetic_order": "ferromagnetic", "kind_of_order_is_decided_in_this_method": false}, "notes_on_the_results": {"notes": ["They are fitted to E = −Σ J e·e over pairs of unit vectors, so a positive J favours parallel spins. There are 2 couplings, out to 8.3 Å, which take in those of longer bonds. The fit misses the energies by 0.01 meV per spin, where those energies span 4.7 meV per spin. One of the orders lies 0.11 meV per spin below the calculated order.", "All of one atom's couplings add up to: V +6.79 meV.", "Cooled in UppASD, the model ends in another collinear order, 0.10 meV per spin below this order. That gain is 2.7% of the cooled state's energy. In that state the V–V pairs at 8.28 Å that are parallel in this order have a mean cosine of −1.00.", "In a classical Monte Carlo (UppASD) the cooled state orders at 16 K, against 27 K in mean field. Since that state isn't the collinear order that was calculated, neither of its temperatures is given as a value.", "The remaining notes are on the crystal's structure and ground state.", "The crystal's strongest bonds, judged by their lengths, formed layers before its relaxation, and now form a three-dimensional network.", "The magnetic order is undecided, since the lowest states are too close to rank with confidence."]}, "run_times": {"this_property": ["r²SCAN+U+rVV10 single point, 10 runs (spin-polarised): from 18 s (18 atoms, 36 k-points) to 1.8 min (36 atoms, 20 k-points) on 16 vCPUs (Intel Xeon), summing to 7.2 min.", "UppASD, classical Heisenberg Monte Carlo temperature scan with the model's ground state (1 spin and 4 couplings per cell, supercells of some thousands of spins): 40 s on 16 vCPUs (AMD EPYC).", "Together these used 2.1 vCPU-hours."]}}